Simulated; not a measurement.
{"formula": "Sr2Cu(PO4)2", "space_group": "C2/m", "property": "infrared spectrum", "method": {"name": "r²SCAN, from the harmonic vibrations at Γ and the Born charges, with those charges from Berry phases, and with the electronic permittivity in HSE06", "program": "dft", "known_error": "In our tests of r²SCAN on 200 measured infrared and Raman lines of 41 crystals, half of the frequencies were within 1.6% and nine in ten within 7%, soft ones worst, but no intensity was compared with a measurement; none of those tests was on a magnet."}, "notes": ["In our tests HSE06's electronic permittivity was 5% below the measured one in MnO, and 7 to 25% below PBEsol+U's in four oxides.", "By symmetry, the optical modes are 11Ag + 7Bg, seen in Raman spectra alone; and 7Au + 11Bu, seen in infrared spectra alone.", "Only a few kinds of bond are examined in naming a mode's motion, so it may also stretch others.", "The magnetic order has less symmetry than the atoms, and the modes are averaged over its domains, so any splitting that it causes is left out.", "The lines are at their harmonic, transverse frequencies. Stability away from Γ wasn't calculated. Intensities are areas, averaged over directions and for a mole of the formula as it's written. A relative one has the largest as 100, and is null where symmetry forbids the line. Brackets give the direction of the field that is absorbed. Only the main shares of the kinetic energy are given.", "The remaining notes are on the crystal's structure and ground state.", "r²SCAN can choose the wrong magnetic order, or give one to a crystal that really has none."], "caution": "The crystal's structure or ground state is in some doubt; see the notes after the results.", "structure": {"cell": {"a": 11.536, "b": 5.079, "c": 6.578, "beta": 106.5}, "sites": [["Sr", "4i", 0.3286, 0, 0.2839], ["Cu", "2a", 0, 0, 0], ["P", "4i", 0.3577, 0, 0.7914], ["O", "4i", 0.229, 0, 0.64], ["O", "4i", 0.4511, 0, 0.6696], ["O", "8j", 0.13, 0.2548, 0.0608]], "relaxed_in": "r²SCAN", "starting_structure": "a calculated one from the Open Quantum Materials Database"}, "values": {"infrared_active_lines": 18, "strongest_line_cm-1": 937, "its_intensity_km_per_mol": 2163, "total_intensity_km_per_mol": 7258, "highest_polar_longitudinal_frequency_cm-1": 1170, "lines": [{"frequency_cm-1": 91, "symmetry": "Bg", "relative_intensity": null, "raman_active": true, "kinetic_energy": "Sr 64%, O 26%"}, {"frequency_cm-1": 99, "symmetry": "Ag", "relative_intensity": null, "raman_active": true, "kinetic_energy": "Sr 80%, O 16%"}, {"frequency_cm-1": 120, "symmetry": "Bg", "relative_intensity": null, "raman_active": true, "kinetic_energy": "O 72%, Sr 24%", "motion": "turns PO₄ groups"}, {"frequency_cm-1": 130, "symmetry": "Au (∥ b)", "relative_intensity": 2, "raman_active": false, "kinetic_energy": "Sr 39%, O 29%, Cu 29%"}, {"frequency_cm-1": 139, "symmetry": "Ag", "relative_intensity": null, "raman_active": true, "kinetic_energy": "Sr 72%, O 16%"}, {"frequency_cm-1": 141, "symmetry": "Bu (⊥ b)", "relative_intensity": 3, "raman_active": false, "kinetic_energy": "Cu 62%, Sr 36%"}, {"frequency_cm-1": 146, "symmetry": "Bu (⊥ b)", "relative_intensity": 3, "raman_active": false, "kinetic_energy": "O 54%, Cu 22%, Sr 20%"}, {"frequency_cm-1": 153, "symmetry": "Au (∥ b)", "relative_intensity": 5, "raman_active": false, "kinetic_energy": "O 74%, Sr 18%", "motion": "turns PO₄ groups"}, {"frequency_cm-1": 170, "symmetry": "Bg", "relative_intensity": null, "raman_active": true, "kinetic_energy": "O 82%", "motion": "turns PO₄ groups"}, {"frequency_cm-1": 186, "symmetry": "Bu (⊥ b)", "relative_intensity": 14, "raman_active": false, "kinetic_energy": "Sr 43%, O 31%, Cu 16%"}, {"frequency_cm-1": 188, "symmetry": "Ag", "relative_intensity": null, "raman_active": true, "kinetic_energy": "O 57%, Sr 26%, P 17%", "motion": "shifts PO₄ groups"}, {"frequency_cm-1": 205, "symmetry": "Au (∥ b)", "relative_intensity": 0, "raman_active": false, "kinetic_energy": "O 97%", "motion": "turns PO₄ groups"}, {"frequency_cm-1": 231, "symmetry": "Bu (⊥ b)", "relative_intensity": 11, "raman_active": false, "kinetic_energy": "O 54%, Sr 19%"}, {"frequency_cm-1": 235, "symmetry": "Ag", "relative_intensity": null, "raman_active": true, "kinetic_energy": "O 62%, P 21%, Sr 17%", "motion": "shifts PO₄ groups"}, {"frequency_cm-1": 244, "symmetry": "Bg", "relative_intensity": null, "raman_active": true, "kinetic_energy": "O 90%", "motion": "turns PO₄ groups"}, {"frequency_cm-1": 294, "symmetry": "Ag", "relative_intensity": null, "raman_active": true, "kinetic_energy": "O 75%, P 20%"}, {"frequency_cm-1": 312, "symmetry": "Au (∥ b)", "relative_intensity": 21, "raman_active": false, "kinetic_energy": "O 53%, Cu 45%"}, {"frequency_cm-1": 336, "symmetry": "Bu (⊥ b)", "relative_intensity": 5, "raman_active": false, "kinetic_energy": "Cu 51%, O 36%"}, {"frequency_cm-1": 419, "symmetry": "Ag", "relative_intensity": null, "raman_active": true, "kinetic_energy": "O 98%", "motion": "bends PO₄ groups"}, {"frequency_cm-1": 436, "symmetry": "Bg", "relative_intensity": null, "raman_active": true, "kinetic_energy": "O 99%", "motion": "bends PO₄ groups"}, {"frequency_cm-1": 463, "symmetry": "Bu (⊥ b)", "relative_intensity": 0, "raman_active": false, "kinetic_energy": "O 98%", "motion": "bends PO₄ groups"}, {"frequency_cm-1": 469, "symmetry": "Au (∥ b)", "relative_intensity": 4, "raman_active": false, "kinetic_energy": "O 96%", "motion": "bends PO₄ groups"}, {"frequency_cm-1": 539, "symmetry": "Bu (⊥ b)", "relative_intensity": 20, "raman_active": false, "kinetic_energy": "O 77%, P 23%", "motion": "bends PO₄ groups"}, {"frequency_cm-1": 552, "symmetry": "Bg", "relative_intensity": null, "raman_active": true, "kinetic_energy": "O 73%, P 27%", "motion": "bends PO₄ groups"}, {"frequency_cm-1": 560, "symmetry": "Au (∥ b)", "relative_intensity": 7, "raman_active": false, "kinetic_energy": "O 63%, P 31%", "motion": "bends PO₄ groups"}, {"frequency_cm-1": 581, "symmetry": "Ag", "relative_intensity": null, "raman_active": true, "kinetic_energy": "O 83%, P 17%", "motion": "bends PO₄ groups"}, {"frequency_cm-1": 620, "symmetry": "Bu (⊥ b)", "relative_intensity": 11, "raman_active": false, "kinetic_energy": "O 73%, P 22%", "motion": "bends PO₄ groups"}, {"frequency_cm-1": 623, "symmetry": "Ag", "relative_intensity": null, "raman_active": true, "kinetic_energy": "O 79%, P 21%", "motion": "bends PO₄ groups"}, {"frequency_cm-1": 937, "symmetry": "Au (∥ b)", "relative_intensity": 100, "raman_active": false, "kinetic_energy": "O 59%, P 41%", "motion": "stretches P–O antisymmetrically"}, {"frequency_cm-1": 938, "symmetry": "Bg", "relative_intensity": null, "raman_active": true, "kinetic_energy": "O 58%, P 42%", "motion": "stretches P–O antisymmetrically"}, {"frequency_cm-1": 948, "symmetry": "Bu (⊥ b)", "relative_intensity": 4, "raman_active": false, "kinetic_energy": "O 98%", "motion": "stretches P–O symmetrically"}, {"frequency_cm-1": 951, "symmetry": "Ag", "relative_intensity": null, "raman_active": true, "kinetic_energy": "O 99%", "motion": "stretches P–O symmetrically"}, {"frequency_cm-1": 1028, "symmetry": "Bu (⊥ b)", "relative_intensity": 64, "raman_active": false, "kinetic_energy": "O 61%, P 39%", "motion": "stretches P–O antisymmetrically"}, {"frequency_cm-1": 1064, "symmetry": "Ag", "relative_intensity": null, "raman_active": true, "kinetic_energy": "O 56%, P 44%", "motion": "stretches P–O antisymmetrically"}, {"frequency_cm-1": 1106, "symmetry": "Bu (⊥ b)", "relative_intensity": 59, "raman_active": false, "kinetic_energy": "O 57%, P 43%", "motion": "stretches P–O antisymmetrically"}, {"frequency_cm-1": 1128, "symmetry": "Ag", "relative_intensity": null, "raman_active": true, "kinetic_energy": "O 59%, P 41%", "motion": "stretches P–O antisymmetrically"}]}, "ground_state": {"method": "r²SCAN", "program": "dft", "energy_above_hull_meV_per_atom": 0, "magnetic_order": "antiferromagnetic"}, "notes_on_the_results": {"notes": ["The Born charges, as means over directions and each element's atoms, are 2.47 for Sr, 1.81 for Cu, 3.31 for P and −1.67 for O. A line's dipole needn't follow from the mean Born charges, since their principal values run from 0.62 to 2.69 for Cu and from −2.64 to −1.04 for O.", "The remaining notes are on the crystal's structure and ground state.", "The crystal's relaxation began in space group P-1 with 13 atoms in the primitive cell, and ended within 0.03 Å of the higher symmetry of space group C2/m.", "Without a U, the gap in r²SCAN of a compound with moments on an open d shell can be several times too narrow."]}, "run_times": {"this_property": ["r²SCAN finite-difference Γ-point phonons with their ground state (26 atoms, 48 k-points, spin-polarised): 14 min on 16 vCPUs (Intel Xeon).", "r²SCAN single point with Berry-phase polarisation, 40 runs (26 atoms, 75 k-points, spin-polarised): 6 to 77 s each on 16 vCPUs, summing to 24 min.", "HSE06 single point (26 atoms, 18 k-points, spin-polarised): 73 s on 16 vCPUs (Intel Xeon).", "HSE06 DFPT permittivity and Born charges with their ground state (26 atoms, 18 k-points, further k-points of its own for the field's response, spin-polarised): 7.2 min on 32 vCPUs (Intel Xeon).", "Together these used 14 vCPU-hours."]}}